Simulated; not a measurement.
{"formula": "Ba4OI6", "space_group": "P6_3mc", "property": "dielectric response", "method": {"name": "r²SCAN perturbation theory for the field, and r²SCAN+rVV10 finite displacements for the vibrations, at 0 K", "program": "dft", "known_error": "In our tests against measurements, in r²SCAN, electronic permittivities of main-group and closed-shell compounds were typically 4% too high (65 crystals), and static ones under 20 were 4% off (85, mostly measured at room temperature)."}, "notes": ["The indices and the reflectance, at normal incidence, hold well below the gap and above the vibrations, and the polarisability is by Clausius and Mossotti's relation. A single permittivity is a mean over directions, and the single index and the reflectance follow from the mean electronic permittivity. The principal indices are listed lowest first, and the birefringence is their spread.", "Tensors have x along a and y in the plane of a and b, and a Born tensor is that of the atom at its site's listed position, with a row for each direction of the field. An element's sites are numbered in the structure's order.", "The listed frequencies are harmonic, at Γ and transverse, with each degenerate set given once. Stability away from Γ wasn't calculated.", "The static permittivity is for a cell that keeps its shape, so it leaves out any part from a piezoelectric strain.", "The values leave out spin–orbit coupling.", "The remaining notes are on the crystal's structure and ground state.", "The gap of a halide in r²SCAN+rVV10 is typically 25 to 35% too narrow, by our tests.", "With spin–orbit coupling a gap in r²SCAN+rVV10 is usually too narrow, so it needn't be nearer the real one than the gap without."], "caution": "The crystal's structure or ground state is in some doubt; see the notes after the results.", "structure": {"cell": {"a": 10.879, "c": 8.428}, "sites": [["Ba", "2b", "1/3", "2/3", 0], ["Ba", "6c", 0.2041, 0.7959, 0.393], ["O", "2b", "1/3", "2/3", 0.2989], ["I", "6c", 0.1363, 0.8637, 0.0083], ["I", "6c", 0.4679, 0.5321, 0.6966]], "relaxed_in": "r²SCAN+rVV10", "starting_structure": "a measured one from the Crystallography Open Database"}, "values": {"static_permittivity": 8.37, "electronic_permittivity": 3.85, "ionic_permittivity": 4.52, "refractive_index": 1.96, "principal_refractive_indices": [1.959, 1.959, 1.966], "birefringence": 0.008, "reflectance_below_the_gap": 0.105, "electronic_polarisability_Å3_per_formula_unit": 50.2, "static_permittivity_tensor": [[8.31, 0, 0], [0, 8.31, 0], [0, 0, 8.49]], "electronic_permittivity_tensor": [[3.84, 0, 0], [0, 3.84, 0], [0, 0, 3.87]], "born_charges_e": [{"site": "Ba1", "mean": 2.69, "tensor": [[2.44, 0, 0], [0, 2.44, 0], [0, 0, 3.19]]}, {"site": "Ba2", "mean": 2.64, "tensor": [[2.69, -0.02, -0.19], [-0.02, 2.67, 0.11], [-0.19, 0.11, 2.58]]}, {"site": "O", "mean": -2.78, "tensor": [[-2.77, 0, 0], [0, -2.77, 0], [0, 0, -2.81]]}, {"site": "I1", "mean": -1.29, "tensor": [[-1.2, -0.24, -0.16], [-0.24, -1.48, 0.09], [-0.15, 0.08, -1.2]]}, {"site": "I2", "mean": -1.32, "tensor": [[-1.31, 0.14, -0.1], [0.14, -1.15, 0.06], [-0.13, 0.08, -1.5]]}], "infrared_active_frequencies_cm-1": [43, 49, 57, 64, 71, 71, 74, 74, 84, 84, 93, 98, 104, 105, 137, 288, 290], "permittivity_that_each_adds": [0.02, 0.06, 0.14, 0.12, 0.1, 0.05, 1.31, 0.03, 0.0, 0.83, 0.43, 0.19, 0.18, 0.34, 0.0, 0.26, 0.48], "other_optical_frequencies_cm-1": [36, 43, 43, 51, 52, 55, 56, 57, 59, 64, 67, 70, 71, 80, 87, 90, 96, 100, 101, 107, 107, 108, 141, 289, 294], "highest_polar_longitudinal_frequency_cm-1": 318}, "ground_state": {"method": "r²SCAN+rVV10", "program": "dft", "energy_above_hull_meV_per_atom": 0, "magnetic_order": "none"}, "notes_on_the_results": {"notes": ["Of the 4.52 that the ions add to the mean permittivity, 1.31 comes from the vibration at 74 cm⁻¹ (kinetic energy 64% I and 36% Ba), 0.83 from that at 84 cm⁻¹ (58% Ba and 41% I) and 0.48 from that at 290 cm⁻¹ (97% O). The lowest vibration that adds 0.1 or more is at 57 cm⁻¹ (92% I), and adds 0.14. The polar vibrations' mean frequency, weighted by what each adds and taken over inverse squares, is 87 cm⁻¹.", "The lowest optical vibration's kinetic energy is 57% I and 42% Ba, and the highest one's 97% O.", "The remaining notes are on the crystal's structure and ground state.", "The ground state's band edges weren't searched for again with spin–orbit coupling, so its gap with that may be too wide."]}, "run_times": {"this_property": ["r²SCAN+rVV10 finite-difference Γ-point phonons with their ground state (22 atoms, 3×3×3 k-mesh): 4.2 min on 16 vCPUs (AMD EPYC).", "r²SCAN DFPT permittivity and Born charges with their ground state (22 atoms, 3×3×3 k-mesh, further k-points of its own for the field's response): 55 s on 16 vCPUs (AMD EPYC).", "Together these used 82 vCPU-minutes."]}}